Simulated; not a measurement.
{"formula": "LaTa3O9", "space_group": "C2/m", "property": "point defect", "of": {"defect": "W on Ta's site", "site": ["Ta", "4i", 0.2473, 0, 0.734]}, "method": {"name": "HSE06 supercell at one k-point, with the atoms held where r²SCAN left them after a search in PBEsol, and corrected for its size", "program": "VASP 6.6.1, with our DFT code for the band gap and the permittivities, and pydefect 0.10.1 for the correction"}, "notes": ["Charges from +1 to −1 were calculated, in a supercell of 78 atoms whose images lie 9.7 Å apart. There, at one mean-value k-point, away from Γ, VASP relaxed twelve defect structures with PBEsol, and then, with r²SCAN, the best at each charge that the defect held. A relaxation stops, often at its first step in the second functional, once it is predicted to gain under 4 meV more in the first or 8 meV in the second, and that gain is counted. One that runs out of steps may have up to 50 meV left. The size correction (after Kumagai and Oba) uses a static permittivity of 58 to 131 by axis. Of three sites it is on the one that is lowest at a charge of +1, by 0.02 and 0.11 eV in PBEsol. Its other charges were started only there, and on another site its levels may differ.", "Where W has a partly filled d or f shell, its levels are less sure, since its structures and spins come from semilocal functionals, and a hybrid too can misplace such a shell.", "Only the nearest neighbours are listed, so longer bonds may be left out.", "In such a compound of Ta, HSE06's gap may be too wide as well as too narrow, and the levels' depths err with it.", "Spin–orbit coupling is left out, though it is strong in the 5d shell of W, so any level or spin that involves that shell is less sure.", "The remaining notes are on the crystal's structure and ground state.", "The gap in r²SCAN is typically 20 to 30% too narrow, by our tests."], "values": {"host_band_gap_eV": 3.79, "stable_charges": [1, 0], "further_charges_may_be_stable": true, "transition_levels": [{"charges": "+1/0", "above_valence_band_eV": 3.31, "below_conduction_band_eV": 0.48}]}, "structure": {"cell": {"a": 16.651, "b": 5.541, "c": 9.689, "beta": 125.02}, "sites": [["La", "4i", 0.1681, 0, 0.0008], ["Ta", "4i", 0.0846, 0, 0.2518], ["Ta", "4i", 0.2473, 0, 0.734], ["Ta", "4i", 0.424, 0, 0.26], ["O", "2a", 0, 0, 0], ["O", "2d", 0, 0.5, 0.5], ["O", "4i", 0.1656, 0, 0.4963], ["O", "4i", 0.3248, 0, 0.0004], ["O", "8j", 0.0091, 0.2406, 0.7673], ["O", "8j", 0.165, 0.2412, 0.233], ["O", "8j", 0.1734, 0.2495, 0.7703]], "relaxed_in": "r²SCAN", "starting_structure": "a calculated one from the Materials Project"}, "ground_state": {"method": "r²SCAN", "program": "our DFT code", "energy_above_hull_meV_per_atom": 16, "magnetic_order": "none"}, "notes_on_the_results": {"notes": ["VASP then ran HSE06 on four of the defect's structures and on the perfect cell, with the atoms held. Those are the states that were stable in r²SCAN or might become so, with any other spin that lay lowest in PBEsol but that neither of the two could hold, and the hybrid hasn't tested any other charge. The valence-band top is the perfect cell's highest level, moved by r²SCAN's step from its k-point to the true top, and the gap of 3.8 eV is HSE06's by our DFT code. These values leave out spin–orbit coupling, which narrows the ground state's gap by 0.05 eV.", "As the Fermi level rises through the gap, the defect's charge goes from +1 to 0. (+1/0) lies 3.31 eV above the valence-band top and 0.48 eV below the conduction-band bottom. No negative state was found to be stable in the gap (but no starting structure put a second electron into the first one's distortion).", "Counting from the valence-band top, the study from r²SCAN's energies, in the same gap, has (+1/0) at 3.13 eV. That study's energy at a charge of 0 isn't plain r²SCAN's, whose self-interaction tends to spread a carrier. The trapped electron's energy is taken from its orbital, as calculated in the same structure without that carrier.", "At a charge of +1, it has 6 O at 1.81 to 2.08 Å, where Ta had 6 O at 1.89 to 2.12 Å. At a charge of 0, with one unpaired electron and 73% of the atoms' spin on one W, it has 6 O at 1.80 to 2.08 Å, where Ta had 6 O at 1.89 to 2.12 Å.", "With self-interaction taken out, the study in r²SCAN traps an electron 0.66 eV from the conduction-band bottom, at a charge of 0. Methods can differ by half an eV or more on such a carrier, even on one structure.", "The remaining notes are on the crystal's structure and ground state.", "The crystal lies 16 meV per atom above another structure of this formula, one built by analogy with a form of PrTa₃O₉, in space group P2_1/m.", "Another structure of this formula, a measured one (COD 1540895) in space group Pnma, lies 12 meV per atom below the crystal."], "on_the_method": {"known_error": "Twenty donors' levels were 0.13 eV from measured ones on average, but the eight deeper than 0.1 eV were 0.3 off and the worst 1.2."}}, "run_times": {"this_property": ["Our DFT code, r²SCAN single point (26 atoms, 36 k-points): 16 s on 4 vCPUs (AMD EPYC).", "Our DFT code, HSE06 single point with band energies (26 atoms, 36 k-points, bands at 4 k-points): 4.8 min on 16 vCPUs (AMD EPYC).", "Our DFT code, r²SCAN single point with band energies (26 atoms, 72 k-points, bands at 4 k-points): 10 s on 16 vCPUs (AMD EPYC).", "Our DFT code, r²SCAN DFPT Γ-point phonons, permittivity and Born charges with their ground state (26 atoms, 36 k-points, further k-points of its own for the field's response): 1.9 min on 16 vCPUs (AMD EPYC).", "Our DFT code, r²SCAN DFPT Γ-point phonons with their ground state (26 atoms, 108 k-points): 2.4 min on 16 vCPUs (AMD EPYC).", "pydefect, finite-size charge corrections, 20 runs: 2 to 5 s each on 4 vCPUs (AMD EPYC), summing to 49 s.", "Its runs, timed or not, include those on the perfect crystal, and the semilocal search for the defect's structures."]}}